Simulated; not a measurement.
{"formula": "Ca3Au7Ga4", "space_group": "C2/m", "property": "relaxed structure and formation energy", "method": {"name": "r²SCAN", "program": "our DFT code", "known_error": "On alloys and other crystals with few anions or none in our tests, it missed measured formation enthalpies by 0.05 eV per atom and volumes by 1.5% on average. Its competing phases and elements may have used any of our builds. Put on one zero, their energies agreed within 0.13 meV per atom in nine of ten, but about one magnetic run in fifty ended in another state."}, "notes": ["The values with spin–orbit coupling rest on a further run, with no atom moved. All the others leave it out. In our tests on six compounds, our DFT code and VASP differed by 0.01 eV per atom on average in the coupling's effect on the formation energy.", "The hull is built from a list of measured and predicted phases of these elements, in the same method. Most of those were relaxed by a learned potential and then loosely by DFT, which in a few left the potential's cell as it was.", "In our tests the cohesive energies of 22 transition metals missed by 0.4 eV per atom on average, and a compound carries its elements' errors in proportion.", "The states at the Fermi level are averaged over about 0.1 eV.", "A label such as Ca1 counts that element's sites, in the structure's order.", "The formation energy is relative to fcc Ca, fcc Au and α-Ga.", "Our list of phases has no other structure of this formula, so none was compared."], "values": {"formation_energy_eV_per_atom": -0.618, "energy_above_hull_meV_per_atom": 12, "cohesive_energy_eV_per_atom": 3.59, "band_gap_eV": 0.0, "states_at_fermi_level_per_eV_per_atom": 0.36, "unenhanced_sommerfeld_coefficient_mJ_per_K2_per_mol_of_atoms": 0.84, "density_g_per_cm3": 10.6, "volume_Å3_per_atom": 19.89, "magnetic_order": "none", "formation_energy_with_spin_orbit_eV_per_atom": -0.634, "band_gap_with_spin_orbit_eV": 0.0, "states_at_fermi_level_with_spin_orbit_per_eV_per_atom": 0.36, "dimensions_of_bonding": 3, "is_polar": false, "nearest_neighbours_Å": {"Au–Ga": 2.55, "Ca–Au": 3.07}, "neighbours": {"Ca1": "10 Au (2 at 3.07, 4 at 3.36 and 4 at 3.55 Å) and 6 Ga (2 at 3.16 and 4 at 3.50 Å)", "Ca2": "10 Au at 3.12 to 3.52 Å and 5 Ga (2 at 3.13, 2 at 3.19 and 1 at 3.33 Å)", "Au1": "2 Ga at 2.68 Å, 6 Au (2 at 2.87 and 4 at 3.08 Å) and 4 Ca at 3.27 Å [cuboctahedron]", "Au2": "3 Ga (2 at 2.56 and 1 at 2.67 Å), 3 Au (1 at 2.87 and 2 at 2.88 Å) and 4 Ca (1 at 3.07, 2 at 3.14 and 1 at 3.50 Å)", "Au3": "4 Ga (1 at 2.55, 1 at 2.66 and 2 at 2.72 Å), 1 Au at 2.78 Å and 5 Ca (2 at 3.12, 1 at 3.52 and 2 at 3.55 Å)", "Au4": "3 Ga (1 at 2.71 and 2 at 2.78 Å), 5 Au (1 at 2.78, 2 at 2.88 and 2 at 3.08 Å) and 4 Ca (1 at 3.22, 1 at 3.26 and 2 at 3.36 Å)", "Ga1": "6 Au at 2.66 to 2.78 Å and 3 Ca (2 at 3.13 and 1 at 3.16 Å)", "Ga2": "5 Au at 2.55 to 2.71 Å and 5 Ca (2 at 3.19, 1 at 3.33 and 2 at 3.50 Å)"}, "shortest_distances_of_other_pairs_Å": {"Ga–Ga": 3.58}, "lowest_mixture_of_other_formulas": [{"formula": "CaAu2Ga2", "space_group": "P4/nmm", "share_of_atoms": 0.357, "formation_energy_eV_per_atom": -0.605, "structure_is_by_analogy": true}, {"formula": "CaAu3Ga", "space_group": "Pa-3", "share_of_atoms": 0.357, "formation_energy_eV_per_atom": -0.614, "structure_is_from": "the Materials Project"}, {"formula": "CaAu2Ga", "space_group": "Pnma", "share_of_atoms": 0.286, "formation_energy_eV_per_atom": -0.683, "structure_is_from": "OQMD"}], "energy_above_that_mixture_meV_per_atom": 12}, "structure": {"cell": {"a": 16.359, "b": 4.403, "c": 9.394, "beta": 124.62}, "sites": [["Ca", "2a", 0, 0, 0], ["Ca", "4i", 0.3201, 0, 0.315], ["Au", "2c", 0, 0, 0.5], ["Au", "4i", 0.1352, 0, 0.8705], ["Au", "4i", 0.3152, 0, 0.6848], ["Au", "4i", 0.4979, 0, 0.7273], ["Ga", "4i", 0.128, 0, 0.4085], ["Ga", "4i", 0.3227, 0, 0.9633]], "relaxed_in": "r²SCAN", "before_relaxation": {"source": "a calculated one from the Alexandria database", "space_group": "C2/m", "cell": {"a": 16.514, "b": 4.418, "c": 9.62, "beta": 124.76}, "sites": [["Ca", "2a", 0, 0, 0], ["Ca", "4i", 0.3203, 0, 0.3157], ["Au", "2c", 0, 0, 0.5], ["Au", "4i", 0.1344, 0, 0.8681], ["Au", "4i", 0.3175, 0, 0.6931], ["Au", "4i", 0.4964, 0, 0.7171], ["Ga", "4i", 0.1313, 0, 0.4068], ["Ga", "4i", 0.3235, 0, 0.9653]]}}, "notes_on_the_results": {"notes": ["DFT reaches this structure both by itself and after a learned potential has taken the relaxation's first steps. No distortion of lower symmetry was looked for, except any that an order of spins or orbitals brings, so the crystal may be unstable against one.", "The relaxed crystal is itself among the listed phases, one from Alexandria.", "No lower state came from starting with parallel or opposed spins."]}, "run_times": {"relaxation_and_ground_state": ["The learned potential PET-MAD, first guess at the structure, which DFT may not use (14 atoms): 14 s on 4 vCPUs (AMD EPYC).", "Our DFT code, r²SCAN single point, 3 runs (14 atoms): from 14 s (135 k-points, light settings) to 27 s (40 k-points, spin-polarised) on 4 vCPUs (AMD EPYC), summing to 65 s.", "Our DFT code, r²SCAN single point, 10 runs: from 8 s (14 atoms, 160 k-points, light settings) to 45 s (28 atoms, 80 k-points, spin-polarised, light settings) on 16 vCPUs (AMD EPYC), summing to 3.2 min.", "Our DFT code, r²SCAN relaxation, 2 runs (14 atoms): 10 s (48 k-points, 5 steps) and 19 s (135 k-points, 6 steps) on 16 vCPUs (AMD EPYC).", "Our DFT code, r²SCAN single point with band energies (14 atoms, 189 k-points, bands at 214 k-points): 36 s on 16 vCPUs (AMD EPYC).", "Our DFT code, r²SCAN single point with density of states (14 atoms, 81 k-points, 648-point k-mesh for the density of states): 23 s on 16 vCPUs (AMD EPYC).", "Our DFT code, r²SCAN+SOC single point with density of states (14 atoms, 81 k-points, 648-point k-mesh for the density of states): 2.1 min on 16 vCPUs (Intel Xeon).", "Together these used 1.9 vCPU-hours."]}}